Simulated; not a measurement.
{"formula": "C10H21NO7Zn", "space_group": "P-1", "property": "orbital make-up of the electronic states", "method": {"name": "r²SCAN+rVV10, with Löwdin's projections of the states", "program": "our DFT code", "known_error": "In our tests on 61 crystals, our DFT code and VASP agreed within 0.05 eV on a centre and 1 point on a share nine times in ten, but another choice of orbitals often changes a share by 10 to 60% of itself, and typically moves a centre by 0.1 eV, or by 0.3 for an early metal's d and 0.7 for a metal's p."}, "notes": ["Our DFT code projects the states on free atoms' orbitals, made orthogonal by Löwdin's method, and our own script averages over energy, so counts and shares are approximate.", "A shell's centre is the mean energy of the middle 80% of its filled states, over all its element's atoms, and its marks are the means around their 10% and 90% points. Its count includes its share of the bonds, so a formally empty shell has one too.", "What a shell has below the lowest energy that is counted, as in the 2s bands of N, O and F, is left out, so its count can be short.", "In our tests against measurement (in arXiv:1505.05245 and arXiv:2007.11150), r²SCAN put the d states of Zn and Cd 1.6 to 3.2 eV too high.", "Energies are from the valence-band top, and states are counted down to −12 eV, or −17 for Zn 3d. A shell may have gaps between its marks, so its centre is a mean and needn't be a level. Weight in a distant band can pull a mark far out, and the centre too.", "The shares of the highest filled and the lowest empty state are means over any states that are degenerate with them. Those within 0.3 eV can differ, since a flatter band nearby can outweigh that state.", "The rest of the states lies in shells that aren't named, such as most elements' outer s, or in no orbital, as between the atoms. Most metals' empty p shells aren't projected on, so their neighbours' counts and shares take in part of that weight.", "The remaining notes are on the crystal's structure and ground state.", "In a crystal of molecules, the gap in r²SCAN+rVV10 was typically 35 to 45% narrower than by G₀W₀ in our tests."], "structure": {"cell": {"a": 5.983, "b": 10.358, "c": 10.938, "alpha": 73.17, "beta": 77.8, "gamma": 84.89}, "sites": [["N", "2i", 0.0265, 0.168, 0.1636], ["H", "2i", 0.061, 0.4474, 0.6962], ["H", "2i", 0.1142, 0.5913, 0.4002], ["H", "2i", 0.0633, 0.9546, 0.1879], ["H", "2i", 0.0856, 0.6059, 0.0368], ["H", "2i", 0.1436, 0.9897, 0.6936], ["H", "2i", 0.1124, 0.6985, 0.2436], ["H", "2i", 0.1525, 0.1712, 0.8932], ["H", "2i", 0.1674, 0.9071, 0.4066], ["H", "2i", 0.1872, 0.8446, 0.9674], ["H", "2i", 0.2395, 0.3129, 0.0246], ["H", "2i", 0.2718, 0.0266, -0.0057], ["H", "2i", 0.3014, 0.5282, 0.8238], ["H", "2i", 0.2332, 0.2636, 0.5404], ["H", "2i", 0.3246, 0.8308, 0.8106], ["H", "2i", 0.3292, 0.1289, 0.4074], ["H", "2i", 0.3761, 0.0007, 0.2789], ["H", "2i", 0.3797, 0.617, 0.9627], ["H", "2i", 0.3821, 0.1758, 0.1161], ["H", "2i", 0.4206, 0.2461, 0.6506], ["H", "2i", 0.3836, 0.405, 0.5416], ["H", "2i", 0.4888, 0.7387, 0.1594], ["Zn", "2i", 0.0047, 0.2847, 0.2937], ["C", "2i", 0.0274, 0.027, 0.2458], ["C", "2i", 0.1021, 0.593, 0.3012], ["C", "2i", 0.1826, 0.7958, 0.8916], ["C", "2i", 0.2009, 0.0041, 0.3336], ["C", "2i", 0.206, 0.6438, 0.9452], ["C", "2i", 0.2393, 0.2033, 0.0652], ["C", "2i", 0.2812, 0.136, 0.9549], ["C", "2i", 0.3026, 0.5124, 0.2502], ["C", "2i", 0.4071, 0.7392, 0.5427], ["C", "2i", 0.3934, 0.2969, 0.5519], ["O", "2i", 0.1607, 0.5809, 0.8532], ["O", "2i", 0.1741, 0.1098, 0.3959], ["O", "2i", 0.2246, 0.6732, 0.5655], ["O", "2i", 0.2811, 0.3918, 0.2507], ["O", "2i", 0.4191, 0.8323, 0.5924], ["O", "2i", 0.5045, 0.1627, 0.8793], ["O", "2i", 0.4941, 0.568, 0.2101]], "relaxed_in": "r²SCAN+rVV10", "starting_structure": "a measured one from the Crystallography Open Database"}, "values": {"filled_shells": {"N 2p": {"electrons_per_atom": 3.5, "centre_eV": -4.48, "lower_mark_eV": -9.4, "upper_mark_eV": -0.2}, "H 1s": {"electrons_per_atom": 0.6, "centre_eV": -4.96, "lower_mark_eV": -9.1, "upper_mark_eV": -1.9}, "Zn 3d": {"electrons_per_atom": 10.0, "centre_eV": -4.15, "lower_mark_eV": -5.5, "upper_mark_eV": -2.4}, "C 2p": {"electrons_per_atom": 2.7, "centre_eV": -4.93, "lower_mark_eV": -7.7, "upper_mark_eV": -2.2}, "O 2p": {"electrons_per_atom": 4.8, "centre_eV": -3.32, "lower_mark_eV": -7.6, "upper_mark_eV": -0.6}}, "shares_within_0.3_eV_of_the_valence_band_top_percent": {"O 2p": 39, "N 2p": 28, "C 2p": 13, "H 1s": 8, "Zn 3d": 6, "the rest": 5}, "shares_within_0.3_eV_of_the_conduction_band_bottom_percent": {"C 2p": 48, "O 2p": 30, "H 1s": 13, "the rest": 9}, "shares_of_the_highest_filled_state_percent": {"O 2p": 36, "N 2p": 30, "C 2p": 15, "H 1s": 9, "Zn 3d": 5, "the rest": 5}, "shares_of_the_lowest_empty_state_percent": {"C 2p": 47, "O 2p": 31, "H 1s": 13, "the rest": 9}}, "ground_state": {"method": "r²SCAN+rVV10", "program": "our DFT code", "energy_above_hull_meV_per_atom": 129, "magnetic_order": "none"}, "notes_on_the_results": {"notes": ["The remaining notes are on the crystal's structure and ground state.", "Its volume ends 7% smaller than in the measured structure from which it began. The calculation leaves out thermal and zero-point expansion."]}, "run_times": {"this_property": ["Our DFT code, r²SCAN+rVV10 single point with density of states (80 atoms, 45 k-points, 360-point k-mesh for the density of states): 5.1 min on 16 vCPUs (Intel Xeon)."]}}